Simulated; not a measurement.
{"formula": "C22H22Cl2S2", "space_group": "P-1", "property": "spin–orbit splittings at the band edges", "method": {"name": "r²SCAN with spin–orbit coupling", "program": "dft", "known_error": "In our tests on 11 semiconductors with no atom heavier than tellurium, r²SCAN's split-off energies were typically 5% under the measured ones (in Carrier and Wei, arXiv:cond-mat/0403409), while its gaps are usually too narrow, and its spin splittings have had only one test against measurement (Sakano et al., arXiv:1205.3005)."}, "notes": ["The bands, and so the gap, were made self-consistent with spin–orbit coupling, with no atom moved.", "The crystal has an inversion, which with time reversal keeps every level twofold, so no band's spins are split.", "Coordinates of k are in the reciprocal axes of the conventional cell.", "The remaining notes are on the crystal's structure and ground state.", "In a crystal of molecules, the gap in r²SCAN+rVV10 was typically 35 to 45% narrower than by G₀W₀ in our tests."], "values": {"r²SCAN_gap_without_the_coupling_eV": 2.65, "r²SCAN_gap_with_the_coupling_eV": 2.65, "valence_top_at": "near k = (−0.27, 0.54, 0.29)", "conduction_bottom_at": "near k = (0.46, 0.02, −0.27)", "valence_spin_splitting_meV": 0, "valence_spin_splitting_coefficient_α_eV_Å": 0, "conduction_spin_splitting_meV": 0, "conduction_spin_splitting_coefficient_α_eV_Å": 0}, "structure": {"cell": {"a": 5.223, "b": 7.706, "c": 11.87, "alpha": 100.67, "beta": 91.72, "gamma": 102.82}, "sites": [["C", "2i", 0.0732, 0.4991, 0.2976], ["C", "2i", 0.0654, 0.3753, 0.7189], ["C", "2i", 0.2332, 0.7203, 0.4593], ["C", "2i", 0.2492, 0.5477, 0.3997], ["C", "2i", 0.3003, 0.9205, 0.101], ["C", "2i", 0.2611, 0.3881, 0.8159], ["C", "2i", 0.3806, 0.8053, 0.563], ["C", "2i", 0.4257, 0.7583, 0.0887], ["C", "2i", 0.387, 0.2264, 0.8073], ["C", "2i", 0.4248, 0.4558, 0.4467], ["C", "2i", 0.4525, 0.2821, 0.3915], ["H", "2i", 0.1656, 0.9123, 0.027], ["H", "2i", 0.1899, 0.9297, 0.1777], ["H", "2i", 0.165, 0.4063, 0.8969], ["H", "2i", 0.2736, 0.632, 0.0787], ["H", "2i", 0.2341, 0.1005, 0.7985], ["H", "2i", 0.3389, 0.2158, 0.3117], ["H", "2i", 0.3628, 0.9383, 0.6062], ["H", "2i", 0.4509, 0.047, 0.1106], ["H", "2i", 0.4148, 0.513, 0.8213], ["H", "2i", 0.5333, 0.7475, 0.0108], ["H", "2i", 0.5054, 0.7857, 0.2705], ["S", "2i", 0.0149, 0.8122, 0.391], ["Cl", "2i", -0.0225, 0.699, 0.8056]], "relaxed_in": "r²SCAN+rVV10", "starting_structure": "a measured one from the Crystallography Open Database"}, "ground_state": {"method": "r²SCAN+rVV10", "program": "dft", "energy_above_hull_meV_per_atom": 108, "magnetic_order": "none"}, "notes_on_the_results": {"notes": ["Without the coupling, neither edge is a threefold level that lies clear of the other bands, so no split-off energy is given."]}, "run_times": {"this_property": ["r²SCAN single point, 2 runs (48 atoms): 7 s (24 k-points) and 18 s (105 k-points) on 16 vCPUs (AMD EPYC).", "r²SCAN single point with band energies, 3 runs (48 atoms, 24 k-points): from 12 s (bands at 45 k-points) to 20 s (bands at 111 k-points) on 16 vCPUs (AMD EPYC), summing to 48 s.", "r²SCAN+SOC single point with band energies (48 atoms, 24 k-points, with a search for the band edges over many further k-points): 21 s on 16 vCPUs (AMD EPYC).", "Together these used 25 vCPU-minutes."]}}